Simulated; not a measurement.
{"formula": "Ta5Nb", "space_group": "Cmmm", "property": "Bader charges", "method": {"name": "r²SCAN, with Bader's analysis of the density", "program": "our DFT code", "known_error": "In our tests on over 100 crystals, our DFT code's and VASP's mean charges of an element differed by 0.01 e in the median, and by about 0.3 e at most, in perchlorates, where our DFT code's match a calculation with all the electrons."}, "notes": ["Sites are numbered by element in the order of the structure's list, and are given only where an element's atoms differ by 0.05 e or more.", "A Bader charge is not an oxidation state: in a salt it's usually smaller, and in an alloy it also counts how the atoms share the space.", "Our own script averages the atoms' charges, and gives any maximum of the density on a bond between two like atoms of a non-metal or metalloid to those atoms.", "Electrons between the atoms, as in an electride, count as an atom's unless the density has a maximum there.", "The values leave out spin–orbit coupling."], "values": {"mean_charges_e": {"Ta": -0.04, "Nb": 0.18}, "charges_of_unlike_sites_e": {"Ta1": -0.08, "Ta2": -0.02, "Ta3": -0.03}, "mean_basin_volumes_Å3": {"Ta": 18.3, "Nb": 16.8}}, "structure": {"cell": {"a": 4.671, "b": 9.904, "c": 4.683}, "sites": [["Ta", "2a", 0, 0, 0], ["Ta", "4i", 0, 0.3329, 0], ["Ta", "4j", 0, 0.1649, 0.5], ["Nb", "2c", 0.5, 0, 0.5]], "relaxed_in": "r²SCAN", "starting_structure": "a calculated one from the Alexandria database"}, "ground_state": {"method": "r²SCAN", "program": "our DFT code", "energy_above_hull_meV_per_atom": 10, "magnetic_order": "none"}, "run_times": {"this_property": ["Our DFT code, r²SCAN single point with Bader charges (6 atoms, 864 k-points): 40 s on 4 vCPUs (AMD EPYC)."]}}